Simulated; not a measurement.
{"series": "on several surfaces: first CoCp(CO)₂ dissociates at its bond to CO; and in this step the fragment gives CO to the face", "what_changes": "the surface", "about": "These values are gathered from the members' own records, and the series may have further members that aren't given here. A pair of members is compared in the methods that have both. The methods disagree on it if two put it in opposite orders, each by more than any stated margin, and it's otherwise too close to tell if one is within that margin. Signs are counted likewise. A percentage is null where the mean size is within the margin. Agreement between methods doesn't show that they're right.", "quantities": [{"quantity": "the barrier from the lowest earlier minimum on the surface to the saddle, in eV", "methods_and_checks": [{"for": ["bare Al(111)", "bare Cu(111)", "bare Ir(111)", "bare Mo(110)", "bare Pt(111)", "bare Ru(0001)", "bare Ta(110)", "bare W(110)"], "about": "Plane-wave PAW DFT on slabs in the DFT code, with no zero-point terms. A learned potential proposed the structures, r²SCAN+rVV10 converged them, and any other method is a single point on those. This sort of step hasn't been checked against measurements. Where 17 of our saddles' energies from the gas were set against experiments, mostly for small molecules on silicon and metals, r²SCAN+rVV10 was off by 0.38 eV on average (70% of their mean size), and too low in 16. On the same structures the error was 0.30 eV (55%) in rev-vdW-DF2, 0.28 eV (51%) in RPBE. RPBE has no dispersion term, so can put a state that dispersion binds, as it does a large adsorbed molecule, far too high. The methods' agreement is therefore also counted without it."}, {"for": ["bare Co(0001)", "bare Rh(111)"], "about": "Plane-wave PAW DFT on slabs in the DFT code, with no zero-point terms. A learned potential proposed the structures, r²SCAN+rVV10 converged them, and any other method is a single point on those. This sort of step hasn't been checked against measurements. Where 17 of our saddles' energies from the gas were set against experiments, mostly for small molecules on silicon and metals, r²SCAN+rVV10 was off by 0.38 eV on average (70% of their mean size), and too low in 16. On the same structures the error was 0.30 eV (55%) in rev-vdW-DF2, 0.28 eV (51%) in RPBE. The methods' agreement is therefore also counted without them."}], "members": [{"member": "bare Al(111)", "r²SCAN+rVV10": 0.62, "rev-vdW-DF2": 0.53, "RPBE": 0.64}, {"member": "bare Co(0001)", "r²SCAN+rVV10": 0.31, "rev-vdW-DF2": 0.46, "RPBE": 0.21}, {"member": "bare Cu(111)", "r²SCAN+rVV10": 0.81, "rev-vdW-DF2": 1.11, "RPBE": 1.06}, {"member": "bare Ir(111)", "note": "Its own record lists a doubt. It counts from a metastable form of the surface, which other members may not. Its saddle is very loose, or another motion's.", "r²SCAN+rVV10": 0.13, "rev-vdW-DF2": 0.06, "RPBE": -0.02}, {"member": "bare Mo(110)", "note": "Its own record lists a doubt. The program warned of one of its states in rev-vdW-DF2 and RPBE.", "r²SCAN+rVV10": 0.3, "rev-vdW-DF2": 0.29, "RPBE": 0.18}, {"member": "bare Pt(111)", "note": "Its own record lists a doubt.", "r²SCAN+rVV10": 0.27, "rev-vdW-DF2": 0.35, "RPBE": 0.32}, {"member": "bare Rh(111)", "note": "Its own record lists a doubt.", "r²SCAN+rVV10": 0.26, "rev-vdW-DF2": 0.26, "RPBE": 0.03}, {"member": "bare Ru(0001)", "note": "Its own record lists a doubt.", "r²SCAN+rVV10": 0.4, "rev-vdW-DF2": 0.39, "RPBE": 0.33}, {"member": "bare Ta(110)", "note": "Its own record lists a doubt. Its saddle is very loose, or another motion's.", "r²SCAN+rVV10": 0.9, "rev-vdW-DF2": 0.91, "RPBE": 0.85}, {"member": "bare W(110)", "note": "The program warned of one of its states in rev-vdW-DF2 and RPBE.", "r²SCAN+rVV10": 0.44, "rev-vdW-DF2": 0.46, "RPBE": 0.44}], "agreement": {"margin": 0.03, "rev-vdW-DF2 against r²SCAN+rVV10": {"on_each_member's_sign": {"agree": 10, "disagree": 0}, "on_each_pair's_order": {"agree": 38, "disagree": 2, "too_close_to_tell": 5}, "mean_difference": 0.038, "mean_absolute_difference_as_percent_of_the_mean_size": 16.7, "mean_absolute_difference_in_changes_between_members_as_percent_of_their_mean_size": 42.9}, "RPBE against r²SCAN+rVV10": {"on_each_member's_sign": {"agree": 8, "disagree": 0, "too_close_to_tell": 2}, "on_each_pair's_order": {"agree": 39, "disagree": 2, "too_close_to_tell": 4}, "mean_difference": -0.04, "mean_absolute_difference_as_percent_of_the_mean_size": 23.4, "mean_absolute_difference_in_changes_between_members_as_percent_of_their_mean_size": 51.7}}}, {"quantity": "the largest rise on the whole way from the reactants to the products, any desorption included, in eV", "methods_and_checks": [{"for": ["bare Al(111)", "bare Cu(111)", "bare Ir(111)", "bare Mo(110)", "bare Pt(111)", "bare Ru(0001)", "bare Ta(110)", "bare W(110)"], "about": "Plane-wave PAW DFT on slabs in the DFT code, with no zero-point terms. A learned potential proposed the structures, r²SCAN+rVV10 converged them, and any other method is a single point on those. This sort of step hasn't been checked against measurements. Where 17 of our saddles' energies from the gas were set against experiments, mostly for small molecules on silicon and metals, r²SCAN+rVV10 was off by 0.38 eV on average (70% of their mean size), and too low in 16. On the same structures the error was 0.30 eV (55%) in rev-vdW-DF2, 0.28 eV (51%) in RPBE. RPBE has no dispersion term, so can put a state that dispersion binds, as it does a large adsorbed molecule, far too high. The methods' agreement is therefore also counted without it."}, {"for": ["bare Co(0001)", "bare Rh(111)"], "about": "Plane-wave PAW DFT on slabs in the DFT code, with no zero-point terms. A learned potential proposed the structures, r²SCAN+rVV10 converged them, and any other method is a single point on those. This sort of step hasn't been checked against measurements. Where 17 of our saddles' energies from the gas were set against experiments, mostly for small molecules on silicon and metals, r²SCAN+rVV10 was off by 0.38 eV on average (70% of their mean size), and too low in 16. On the same structures the error was 0.30 eV (55%) in rev-vdW-DF2, 0.28 eV (51%) in RPBE. The methods' agreement is therefore also counted without them."}], "members": [{"member": "bare Al(111)", "r²SCAN+rVV10": 0.62, "rev-vdW-DF2": 0.53, "RPBE": 0.64}, {"member": "bare Co(0001)", "r²SCAN+rVV10": 0.31, "rev-vdW-DF2": 0.46, "RPBE": 0.21}, {"member": "bare Cu(111)", "r²SCAN+rVV10": 0.81, "rev-vdW-DF2": 1.11, "RPBE": 1.06}, {"member": "bare Ir(111)", "note": "Its own record lists a doubt. It counts from a metastable form of the surface, which other members may not. Its saddle is very loose, or another motion's.", "r²SCAN+rVV10": 0.13, "rev-vdW-DF2": 0.06, "RPBE": -0.02}, {"member": "bare Mo(110)", "note": "Its own record lists a doubt. The program warned of one of its states in rev-vdW-DF2 and RPBE.", "r²SCAN+rVV10": 0.3, "rev-vdW-DF2": 0.29, "RPBE": 0.18}, {"member": "bare Pt(111)", "note": "Its own record lists a doubt.", "r²SCAN+rVV10": 0.27, "rev-vdW-DF2": 0.35, "RPBE": 0.32}, {"member": "bare Rh(111)", "note": "Its own record lists a doubt.", "r²SCAN+rVV10": 0.26, "rev-vdW-DF2": 0.26, "RPBE": 0.03}, {"member": "bare Ru(0001)", "note": "Its own record lists a doubt.", "r²SCAN+rVV10": 0.4, "rev-vdW-DF2": 0.39, "RPBE": 0.33}, {"member": "bare Ta(110)", "note": "Its own record lists a doubt. Its saddle is very loose, or another motion's.", "r²SCAN+rVV10": 0.9, "rev-vdW-DF2": 0.91, "RPBE": 0.85}, {"member": "bare W(110)", "note": "The program warned of one of its states in rev-vdW-DF2 and RPBE.", "r²SCAN+rVV10": 0.44, "rev-vdW-DF2": 0.46, "RPBE": 0.44}], "agreement": {"margin": 0.03, "rev-vdW-DF2 against r²SCAN+rVV10": {"on_each_member's_sign": {"agree": 10, "disagree": 0}, "on_each_pair's_order": {"agree": 38, "disagree": 2, "too_close_to_tell": 5}, "mean_difference": 0.038, "mean_absolute_difference_as_percent_of_the_mean_size": 16.7, "mean_absolute_difference_in_changes_between_members_as_percent_of_their_mean_size": 42.9}, "RPBE against r²SCAN+rVV10": {"on_each_member's_sign": {"agree": 8, "disagree": 0, "too_close_to_tell": 2}, "on_each_pair's_order": {"agree": 39, "disagree": 2, "too_close_to_tell": 4}, "mean_difference": -0.04, "mean_absolute_difference_as_percent_of_the_mean_size": 23.4, "mean_absolute_difference_in_changes_between_members_as_percent_of_their_mean_size": 51.7}}}, {"quantity": "the reaction energy, in eV", "methods_and_checks": [{"for": ["bare Al(111)", "bare Cu(111)", "bare Ir(111)", "bare Mo(110)", "bare Pt(111)", "bare Ru(0001)", "bare Ta(110)", "bare W(110)"], "about": "Plane-wave PAW DFT on slabs in the DFT code, with no zero-point terms. A learned potential proposed the structures, r²SCAN+rVV10 converged them, and any other method is a single point on those. This sort of step hasn't been checked against measurements. Where 17 of our saddles' energies from the gas were set against experiments, mostly for small molecules on silicon and metals, r²SCAN+rVV10 was off by 0.38 eV on average (70% of their mean size), and too low in 16. On the same structures the error was 0.30 eV (55%) in rev-vdW-DF2, 0.28 eV (51%) in RPBE. RPBE has no dispersion term, so can put a state that dispersion binds, as it does a large adsorbed molecule, far too high. The methods' agreement is therefore also counted without it."}, {"for": ["bare Co(0001)", "bare Rh(111)"], "about": "Plane-wave PAW DFT on slabs in the DFT code, with no zero-point terms. A learned potential proposed the structures, r²SCAN+rVV10 converged them, and any other method is a single point on those. This sort of step hasn't been checked against measurements. Where 17 of our saddles' energies from the gas were set against experiments, mostly for small molecules on silicon and metals, r²SCAN+rVV10 was off by 0.38 eV on average (70% of their mean size), and too low in 16. On the same structures the error was 0.30 eV (55%) in rev-vdW-DF2, 0.28 eV (51%) in RPBE. The methods' agreement is therefore also counted without them."}], "members": [{"member": "bare Al(111)", "r²SCAN+rVV10": 0.17, "rev-vdW-DF2": 0.09, "RPBE": 0.37}, {"member": "bare Co(0001)", "r²SCAN+rVV10": -0.11, "rev-vdW-DF2": 0.17, "RPBE": -0.13}, {"member": "bare Cu(111)", "r²SCAN+rVV10": 0.55, "rev-vdW-DF2": 0.78, "RPBE": 0.66}, {"member": "bare Ir(111)", "note": "Its own record lists a doubt. It counts from a metastable form of the surface, which other members may not.", "r²SCAN+rVV10": -0.49, "rev-vdW-DF2": -0.46, "RPBE": -0.7}, {"member": "bare Mo(110)", "note": "Its own record lists a doubt. The program warned of one of its states in rev-vdW-DF2 and RPBE.", "r²SCAN+rVV10": 0.17, "rev-vdW-DF2": 0.18, "RPBE": 0.12}, {"member": "bare Pt(111)", "note": "Its own record lists a doubt.", "r²SCAN+rVV10": -0.32, "rev-vdW-DF2": -0.25, "RPBE": -0.3}, {"member": "bare Rh(111)", "note": "Its own record lists a doubt.", "r²SCAN+rVV10": -0.22, "rev-vdW-DF2": -0.24, "RPBE": -0.43}, {"member": "bare Ru(0001)", "note": "Its own record lists a doubt.", "r²SCAN+rVV10": 0.05, "rev-vdW-DF2": 0.03, "RPBE": -0.17}, {"member": "bare Ta(110)", "note": "Its own record lists a doubt.", "r²SCAN+rVV10": -0.13, "rev-vdW-DF2": -0.08, "RPBE": -0.19}, {"member": "bare W(110)", "note": "The program warned of one of its states in rev-vdW-DF2 and RPBE.", "r²SCAN+rVV10": 0.04, "rev-vdW-DF2": 0.03, "RPBE": -0.08}], "agreement": {"margin": 0.03, "rev-vdW-DF2 against r²SCAN+rVV10": {"on_each_member's_sign": {"agree": 7, "disagree": 1, "too_close_to_tell": 2}, "on_each_pair's_order": {"agree": 37, "disagree": 3, "too_close_to_tell": 5}, "mean_difference": 0.054, "mean_absolute_difference_as_percent_of_the_mean_size": 35.6, "mean_absolute_difference_in_changes_between_members_as_percent_of_their_mean_size": 36.6}, "RPBE against r²SCAN+rVV10": {"on_each_member's_sign": {"agree": 8, "disagree": 2}, "on_each_pair's_order": {"agree": 39, "disagree": 2, "too_close_to_tell": 4}, "mean_difference": -0.056, "mean_absolute_difference_as_percent_of_the_mean_size": 54.2, "mean_absolute_difference_in_changes_between_members_as_percent_of_their_mean_size": 48.5}}}]}